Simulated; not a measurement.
{"material": "amorphous SiO₂/largely crystalline HfO₂ with an oxide layer of 75% Ag and 25% C", "family": "dipole layers between amorphous silica and largely crystalline hafnia", "design": {"dopant": "C", "codopant": "Ag", "share": 75}, "added_cations_1e14_per_cm2": {"Ag": 5.44, "C": 1.81}, "method": "Learned potentials made this structure. NEP89 quenched the two films, and PET-MAD relaxed them, and then, with every mass set to 25 u, melted the middle of the stack at 5000 K, held it at 3200 K for 4.5 ps, cooled it to 1400 K in 9 ps and then to 100 K, and relaxed it. r²SCAN at 500 eV (PAW, Γ point, dipole correction) then relaxed it for up to 12 steps, towards 0.12 eV/Å. Atoms tagged 0 stayed where the potentials put them, and those tagged 2 moved as one body. The undoped stacks' and crystalline oxides' values were calculated beforehand in the DFT code, with the same PAW files. A threshold shift is the vacuum step of a blank, which is the same stack with a layer of HfO₂, less this stack's. In trials with C alone, no chain of bonds joined the silica to the hafnia in 12 of 16 cells. The shift of such a cell is that of two separate faces with the oxide between them, and not of a bonded gate stack. About half of the carbon was free CO₂.", "check_against_measurements": "This method missed its check: for six elements, differences between mean shifts were 0.32 V off, where 0.25 was allowed and predicting no change gives 0.44. That supports a large change's direction, and not its size. The other quantities are unchecked. No measured shift was compared for Ag. No measured shift was compared for C.", "limits": "There is no silicon channel, gate metal or fixed charge, and the layer was put at the interface by hand. The potentials have no explicit long-range electrostatics. PET-MAD's energies favour large dipoles more than r²SCAN's do, so it probably exaggerates differences between layers. The slab's free faces can set its gap. The melt's height is fixed by an assumed volume for each oxide, which the added thickness mostly repeats.", "note": "This is one small glass. Its step scatters from glass to glass by 0.6 to 1.2 V, depending on the layer, so only the mean of many is a prediction. A state's shares are as the DFT code divides it among the atoms, and another division would give other shares.", "zero_of_the_shifts": "The blank only adds HfO₂ to HfO₂, which should shift nothing, yet its vacuum step lies 0.26 ± 0.05 V from that of the stack with no layer, for an unknown cause. So the zero of these shifts is unsure by about that much, and those from the blank were mostly more negative than the measured ones.", "threshold_shift_of_all_cells_V": {"mean": -0.906, "standard_error": 0.093, "cells": 125, "mean_from_the_stack_with_no_layer": -0.631}, "r2SCAN": {"vacuum_step_hafnia_less_silica_eV": -0.444, "slab_gap_eV": 2.37, "highest_filled_state_shares": {"O": 0.96, "Si": 0.0, "Hf": 0.04, "C": 0.0, "Ag": 0.0}, "lowest_empty_state_shares": {"O": 0.37, "Si": 0.03, "Hf": 0.02, "C": 0.01, "Ag": 0.57}, "threshold_shift_V": -1.057, "largest_force_left_eV_per_angstrom": 0.087, "dopants": {"Ag": {"effective_coordination_number": 2.17, "oxygen_bond_angstrom": 2.152, "share_of_its_oxygens_on_Si": 0.62, "share_of_its_oxygens_on_Hf": 0.5}, "C": {"effective_coordination_number": 2.95, "oxygen_bond_angstrom": 1.281, "share_of_its_oxygens_on_Si": 0.0, "share_of_its_oxygens_on_Hf": 1.0}}, "Si_O_Si_bridges": 42, "oxygens_on_one_Si": 12, "O_O_bonds": 0}, "structure_from_the_learned_potentials": {"cell_angstrom": [10.5, 10.5, 29.0], "elements": "O Si O O O O Si O O O Si O O O Si O O Si O Si O Si O O O Si O Si Si O Si Si O O O O Si O O O O O Si O O O O O Si Si Si Si O O O O O O O O Si O O Si Si Si O O Si O Si O O Hf O Hf Hf Hf Hf O Hf O Hf Hf O O Hf O Hf O Hf O Hf O O Hf O O O Hf O Hf O O O O O O O O O O Hf O O O O O O O O O O O Hf Hf Hf O Hf O O Hf O O O O Hf O Hf O Hf O O O C O Ag O Ag O Ag Ag C Ag O O O O Ag", "tags": "010100001001101001000101011101000010001111011110110101011011111010010011112211221221121212112222111112212221122121222111122212211112121112222121111111111111111", "positions_angstrom": [[2.121, 7.28, 5.279], [6.528, 8.501, 9.979], [10.264, 1.556, 8.014], [3.941, 3.012, 14.924], [2.691, 8.242, 7.769], [8.355, 8.876, 6.834], [4.831, 10.38, 6.163], [0.05, 10.174, 6.054], [5.732, 1.998, 10.886], [6.27, 8.581, 8.402], [0.687, 0.964, 6.791], [1.505, 7.289, 9.93], [1.356, 2.469, 10.003], [10.127, 7.461, 5.65], [1.367, 7.336, 11.555], [0.096, 8.623, 8.066], [5.405, 4.219, 6.429], [5.203, 5.774, 10.221], [1.073, 3.748, 7.619], [0.381, 2.865, 8.774], [3.674, 9.359, 5.585], [9.232, 4.104, 10.902], [3.021, 3.514, 5.756], [8.084, 8.172, 10.341], [0.8, 4.905, 5.295], [4.067, 5.871, 19.067], [9.536, 4.463, 17.592], [5.006, 4.023, 14.205], [0.868, 6.426, 5.863], [6.081, 4.666, 10.974], [1.425, 3.586, 6.044], [3.498, 0.993, 8.386], [4.831, 1.484, 5.689], [4.603, 10.494, 7.755], [6.05, 9.914, 10.568], [6.742, 6.724, 6.672], [9.913, 8.779, 6.604], [4.023, 2.496, 7.988], [3.662, 0.692, 9.988], [2.634, 3.481, 12.055], [6.324, 7.309, 14.673], [1.709, 5.912, 12.298], [6.857, 8.356, 6.916], [3.698, 5.555, 10.746], [4.099, 5.148, 13.388], [9.621, 3.687, 9.387], [8.848, 5.673, 10.886], [1.055, 6.288, 7.482], [3.05, 5.032, 12.121], [8.818, 7.196, 11.412], [1.317, 7.613, 8.372], [7.9, 7.023, 14.344], [0.813, 2.128, 5.641], [2.374, 8.352, 12.259], [2.126, 0.716, 7.533], [4.564, 1.9, 19.481], [1.016, 1.478, 12.535], [6.137, 9.443, 5.92], [8.047, 3.163, 11.479], [10.3, 7.699, 11.798], [4.982, 0.557, 11.022], [8.026, 0.832, 16.256], [5.929, 4.711, 15.361], [5.452, 5.758, 7.042], [6.447, 3.237, 11.615], [3.242, 7.932, 6.251], [4.287, 6.706, 6.436], [5.651, 7.28, 10.61], [4.372, 2.923, 6.445], [5.309, 5.519, 8.649], [1.221, 2.753, 11.634], [7.953, 7.29, 12.767], [6.034, 8.39, 17.621], [5.632, 6.863, 16.554], [2.372, 3.515, 21.7], [4.123, 4.929, 22.186], [2.011, 7.821, 17.408], [9.082, 3.534, 19.62], [4.122, 10.176, 22.199], [5.877, 6.041, 21.905], [6.138, 8.389, 19.606], [9.371, 3.511, 21.704], [0.622, 4.926, 22.186], [9.417, 8.606, 19.595], [5.716, 0.607, 18.096], [2.372, 0.789, 21.903], [9.698, 6.621, 16.599], [4.121, 8.802, 23.671], [1.13, 4.464, 18.142], [7.618, 3.553, 23.658], [7.86, 0.887, 18.447], [4.229, 4.633, 20.086], [9.373, 2.26, 23.287], [2.372, 8.763, 21.716], [4.119, 3.557, 23.656], [0.623, 10.174, 22.199], [9.661, 1.814, 18.649], [7.647, 9.984, 19.928], [7.818, 7.434, 19.709], [7.715, 4.281, 16.31], [6.996, 3.092, 17.732], [7.624, 4.927, 22.189], [0.622, 6.361, 23.716], [7.635, 6.18, 17.009], [4.123, 1.118, 23.716], [5.87, 3.516, 21.702], [5.87, 8.764, 21.716], [5.138, 5.354, 17.942], [7.531, 4.74, 20.017], [0.623, 1.116, 23.717], [0.625, 3.555, 23.656], [9.11, 9.679, 17.824], [2.373, 7.508, 23.295], [4.442, 7.295, 19.65], [7.628, 6.36, 23.719], [9.372, 0.784, 21.908], [5.874, 0.789, 21.905], [0.36, 10.11, 19.961], [8.296, 2.704, 15.026], [0.589, 0.601, 16.436], [0.347, 4.535, 19.939], [9.374, 6.039, 21.901], [9.371, 8.76, 21.714], [4.122, 6.362, 23.715], [5.964, 3.56, 19.552], [7.621, 10.174, 22.201], [5.873, 2.264, 23.286], [1.809, 2.63, 18.128], [1.048, 0.744, 18.343], [7.458, 2.15, 19.972], [9.077, 0.709, 14.36], [2.373, 2.265, 23.285], [3.633, 7.385, 16.262], [2.371, 6.041, 21.9], [5.975, 3.249, 13.171], [2.263, 9.62, 18.02], [9.723, 9.848, 15.91], [7.623, 1.115, 23.721], [9.374, 7.507, 23.295], [0.623, 8.802, 23.671], [5.874, 7.51, 23.296], [0.004, 7.292, 18.392], [7.618, 8.801, 23.672], [4.547, 0.173, 12.511], [4.958, 0.735, 19.172], [0.97, 5.65, 16.391], [5.405, 8.92, 13.424], [8.739, 8.088, 15.265], [2.29, 4.355, 15.359], [8.674, 5.638, 14.808], [2.91, 7.933, 14.286], [2.943, 1.186, 13.775], [8.454, 1.464, 15.168], [4.782, 1.853, 16.52], [4.673, 10.197, 19.835], [0.57, 8.262, 16.056], [0.021, 3.83, 11.827], [2.538, 5.966, 18.492], [1.821, 10.282, 11.502]]}, "structure_after_r2SCAN": {"cell_angstrom": [10.5, 10.5, 29.0], "elements": "O Si O O O O Si O O O Si O O O Si O O Si O Si O Si O O O Si O Si Si O Si Si O O O O Si O O O O O Si O O O O O Si Si Si Si O O O O O O O O Si O O Si Si Si O O Si O Si O O Hf O Hf Hf Hf Hf O Hf O Hf Hf O O Hf O Hf O Hf O Hf O O Hf O O O Hf O Hf O O O O O O O O O O Hf O O O O O O O O O O O Hf Hf Hf O Hf O O Hf O O O O Hf O Hf O Hf O O O C O Ag O Ag O Ag Ag C Ag O O O O Ag", "tags": "010100001001101001000101011101000010001111011110110101011011111010010011112211221221121212112222111112212221122121222111122212211112121112222121111111111111111", "positions_angstrom": [[2.121, 7.28, 5.279], [6.468, 8.572, 9.983], [10.264, 1.556, 8.014], [3.71, 3.412, 14.915], [2.691, 8.242, 7.769], [8.355, 8.876, 6.834], [4.831, 10.38, 6.163], [0.05, 10.174, 6.054], [5.693, 2.068, 10.931], [6.27, 8.581, 8.402], [0.687, 0.964, 6.791], [1.427, 7.304, 9.93], [1.312, 2.483, 10.037], [10.127, 7.461, 5.65], [1.255, 7.418, 11.532], [0.096, 8.623, 8.066], [5.405, 4.219, 6.429], [5.137, 5.844, 10.201], [1.073, 3.748, 7.619], [0.381, 2.865, 8.774], [3.674, 9.359, 5.585], [9.173, 4.172, 10.861], [3.021, 3.514, 5.756], [8.03, 8.266, 10.327], [0.8, 4.905, 5.295], [3.74, 6.239, 19.0], [9.235, 4.815, 17.59], [4.874, 4.284, 14.166], [0.868, 6.426, 5.863], [5.962, 4.748, 11.019], [1.425, 3.586, 6.044], [3.498, 0.993, 8.386], [4.831, 1.484, 5.689], [4.603, 10.494, 7.755], [5.971, 9.976, 10.577], [6.742, 6.724, 6.672], [9.913, 8.779, 6.604], [4.023, 2.496, 7.988], [3.624, 0.739, 9.982], [2.602, 3.615, 12.002], [6.123, 7.552, 14.62], [1.634, 6.021, 12.285], [6.857, 8.356, 6.916], [3.595, 5.676, 10.643], [4.045, 5.39, 13.269], [9.594, 3.691, 9.369], [8.786, 5.748, 10.816], [1.055, 6.288, 7.482], [2.983, 5.174, 12.042], [8.724, 7.257, 11.385], [1.317, 7.613, 8.372], [7.701, 7.255, 14.296], [0.813, 2.128, 5.641], [2.262, 8.463, 12.206], [2.126, 0.716, 7.533], [4.197, 2.278, 19.411], [0.956, 1.721, 12.689], [6.137, 9.443, 5.92], [7.97, 3.287, 11.496], [10.198, 7.768, 11.804], [4.911, 0.638, 11.016], [7.673, 1.189, 16.192], [5.75, 5.006, 15.315], [5.452, 5.758, 7.042], [6.365, 3.331, 11.66], [3.242, 7.932, 6.251], [4.287, 6.706, 6.436], [5.595, 7.342, 10.593], [4.372, 2.923, 6.445], [5.309, 5.519, 8.649], [1.184, 2.872, 11.637], [7.805, 7.35, 12.706], [5.744, 8.753, 17.553], [5.38, 7.205, 16.522], [1.992, 3.909, 21.655], [3.742, 5.323, 22.141], [1.708, 8.224, 17.429], [8.73, 3.903, 19.603], [3.741, 10.57, 22.155], [5.496, 6.435, 21.861], [5.785, 8.801, 19.553], [8.99, 3.905, 21.659], [0.241, 5.32, 22.141], [9.048, 8.985, 19.56], [5.359, 0.935, 18.076], [1.991, 1.183, 21.859], [9.432, 7.004, 16.584], [3.74, 9.196, 23.626], [0.809, 4.83, 18.14], [7.238, 3.947, 23.614], [7.51, 1.277, 18.396], [3.889, 5.022, 20.038], [8.992, 2.654, 23.243], [1.991, 9.157, 21.671], [3.738, 3.951, 23.612], [0.243, 10.568, 22.155], [9.307, 2.176, 18.625], [7.286, 10.373, 19.883], [7.44, 7.821, 19.683], [7.496, 4.609, 16.333], [6.684, 3.413, 17.702], [7.244, 5.321, 22.145], [0.241, 6.755, 23.672], [7.345, 6.544, 16.971], [3.742, 1.512, 23.672], [5.489, 3.91, 21.657], [5.489, 9.158, 21.672], [4.808, 5.706, 17.875], [7.173, 5.11, 19.962], [0.242, 1.51, 23.673], [0.244, 3.949, 23.612], [8.702, 10.007, 17.766], [1.992, 7.902, 23.25], [4.105, 7.68, 19.547], [7.247, 6.754, 23.675], [8.991, 1.178, 21.864], [5.494, 1.183, 21.861], [-0.017, 10.487, 19.911], [8.085, 3.068, 15.017], [0.201, 0.966, 16.444], [-0.006, 4.916, 19.916], [8.993, 6.433, 21.857], [8.99, 9.154, 21.67], [3.742, 6.756, 23.67], [5.61, 3.924, 19.521], [7.24, 10.568, 22.157], [5.492, 2.658, 23.242], [1.482, 3.006, 18.102], [0.714, 1.133, 18.326], [7.094, 2.521, 19.943], [8.746, 1.042, 14.31], [1.992, 2.659, 23.241], [3.334, 7.728, 16.28], [1.99, 6.435, 21.856], [5.823, 3.378, 13.206], [1.961, 10.036, 17.996], [9.377, 10.196, 15.883], [7.242, 1.509, 23.676], [8.993, 7.901, 23.25], [0.242, 9.196, 23.626], [5.494, 7.904, 23.252], [-0.307, 7.679, 18.393], [7.237, 9.195, 23.628], [4.442, 0.306, 12.507], [4.58, 1.103, 19.132], [0.677, 6.019, 16.378], [5.266, 9.147, 13.474], [8.514, 8.397, 15.141], [2.116, 4.852, 15.338], [8.483, 5.916, 14.846], [2.732, 8.147, 14.277], [3.117, 1.474, 13.887], [8.158, 1.817, 15.128], [4.48, 2.156, 16.468], [4.279, 10.579, 19.809], [0.273, 8.651, 16.08], [-0.023, 3.949, 11.78], [2.205, 6.33, 18.463], [1.507, 10.328, 12.394]]}, "run_times": ["melt and quench of 2 cells with the learned potential PET-MAD, 64 runs (159 atoms): 2,135 to 7,452 s each on 4 vCPUs (AMD EPYC, Intel Xeon).", "r²SCAN relaxation, 126 runs (159 atoms): 114 to 886 s each on 16 vCPUs (AMD EPYC, Intel Xeon).", "HSE06 single point, 4 runs (159 atoms): 567 to 666 s each on 16 vCPUs (AMD EPYC, Intel Xeon)."]}